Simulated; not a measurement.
{"formula": "BaSrAl", "space_group": "Cmcm", "property": "Bader charges", "method": {"name": "r²SCAN, with Bader's analysis of the density", "program": "our DFT code", "known_error": "In our tests on over 100 crystals, our DFT code's and VASP's mean charges of an element differed by 0.01 e in the median, and by about 0.3 e at most, in perchlorates, where our DFT code's match a calculation with all the electrons."}, "notes": ["A Bader charge is not an oxidation state: in a salt it's usually smaller, and in an alloy it also counts how the atoms share the space.", "Our own script averages the atoms' charges, and gives any maximum of the density on a bond between two like atoms of a non-metal or metalloid to those atoms."], "caution": "Some of these results are doubtful; see the notes after them.", "values": {"mean_charges_e": null}, "structure": {"cell": {"a": 5.263, "b": 21.884, "c": 4.652}, "sites": [["Ba", "4c", 0, 0.0816, 0.25], ["Sr", "4c", 0, 0.3055, 0.25], ["Al", "4c", 0, 0.4697, 0.25]], "relaxed_in": "r²SCAN", "starting_structure": "a calculated one from the Alexandria database"}, "ground_state": {"method": "r²SCAN", "program": "our DFT code", "energy_above_hull_meV_per_atom": 57, "magnetic_order": "ferromagnetic", "kind_of_order_is_decided_in_this_method": false}, "notes_on_the_results": {"notes": ["A run for this analysis departs from the ground state's: a moment differs by 0.21 μB. So one of the two isn't converged, or they are in different states. For that reason its figures, which follow, don't count as the crystal's values.", "Bader charges, in e, as each element's mean: Ba +1.01, Sr +0.13 and Al −1.14.", "The atoms' regions have mean volumes, in Å³, of: Ba 36.5, Sr 56.1 and Al 41.3.", "The remaining notes are on the crystal's structure and ground state.", "The magnetic order is undecided, since a rougher run with opposed spins, which are slight within the atomic spheres, ended near or below parallel spins and wasn't followed up. DFT often gives a metal weak moments that the real one lacks, so this one's may not be real."]}, "run_times": {"this_property": ["Our DFT code, r²SCAN single point with Bader charges (6 atoms, 360 k-points, spin-polarised): 43 s on 16 vCPUs (AMD EPYC)."]}}